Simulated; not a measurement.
{"property": "core-level binding energies and their shifts (XPS)", "surface": "bare bixbyite In₂O₃(111)", "species": "HCOOH (formic acid), after a reaction on the surface. It is split into CHO2 (bonded to the surface's In) and H (bonded to the surface's O). Within the adsorbate 1 O–H bond opened.", "structure_from": "r²SCAN+rVV10 in our DFT code relaxed it, after a search with a learned potential. That search was for the whole adsorbate and met this product on the way, so other products may lie lower, and the barrier to it wasn't calculated. In that functional it lies at -2.74 eV from the clean slab and the free adsorbate.", "series": ["Core levels of the products of the adsorption of HCOOH on bare oxides, changing the oxide", "Core levels of the products of the adsorption of HCOOH on bixbyite In₂O₃(111), changing how the surface is ended"], "slab": "The slab was cut from the bulk crystal, with 3 trilayers, of which the lowest is held. Its back is bare and relaxed. Here its cell has 74 O, 48 In, C and 2 H in all, on 1.78 nm², which makes 0.56 of the added species per nm².", "definition": "A binding energy is the energy that takes one electron out of that atom's core shell, with the other electrons relaxed and the nuclei held, as in the main line of an X-ray photoelectron spectrum (XPS). It counts from the clean face's vacuum level, with the substrate's own lines held where they are on the clean face, as spectra are aligned in practice. A measured spectrum counts from the sample's Fermi level, and so lies several eV lower, so it's the distances between the lines here, the substrate's included, that compare with one. A shift is this line less the other, so that a positive one is a higher binding energy. Its initial-state part is the change in the depth of the shell's Kohn–Sham level without a hole, and its final-state part is the rest, which is negative where the hole is better screened. Satellites, multiplets and vibrations are left out.", "method": "Plane-wave PAW DFT in VASP 6.6.1, in r²SCAN, HSE06 and PBEsol, all on that one structure, with a cutoff of 450 eV, real-space projectors, Gaussian smearing of 0.05 eV, the Γ point, and the Coulomb kernel cut off across the vacuum. The PAW files are O, In_d, C and H. Each energy is the difference of two self-consistent total energies, with and without the hole (ΔSCF). The hole is spherical and has no spin, and the rest of the core is frozen. The runs have no spin. The electron leaves the slab. Our own classical correction turns the thin slab, with a hole in every cell, into a thick solid with one hole. It treats the hole as a charge in a layered dielectric (after Komsa and Pasquarello, Phys. Rev. Lett. 110, 095505, 2013), whose permittivity is the slab's own answer to a field in r²SCAN. With a hole the bands' fillings are held, with few or no empty bands, so VASP's warnings of too few bands and of their order are expected. The energy is minimised until a step gains under 3 meV, or for at most 16 steps (twice, if those still gain over 30), in PBEsol from the ground state's orbitals, and then in each other functional from the last one's. That aims at the state which grows out of the ground state, though where the hole pulls an empty level down, electrons can drift into it. Charges are Bader's, from critic2, and count the hole's own. They're only a rough guide to a shift, since a hole makes its atom's basin swell, and the border between two atoms of one element moves easily. So a species' gain of Bader electrons overstates what the hole draws from the slab, most of all where its atom is bonded to the surface. A bond here is a distance within about 0.4 Å of the sum of two covalent radii.", "scale": "The calculation gives only differences, so each functional is made to match one measured line of each element, which no shift depends on: O 1s at 539.9 eV in H2O gas (as given by Ozaki et al., 2016); C 1s at 290.84 eV in CH4 gas (as given by Wang and Chong, 2025); In 3d5/2 at 443.9 eV from the Fermi level in indium (as given by the X-Ray Data Booklet), with HSE06 made to match r²SCAN on InMe3 gas instead. ", "known_errors": "Our lab check was on OH, water and small molecules on oxides, half of them on TiO₂. r²SCAN missed 14 measured shifts between two lines of one element in one sample by 0.30 eV on average, or 11% of their mean size (HSE06 by 0.31 eV and PBEsol by 0.29 eV), and by 1.1 at most, and had the right sign in 14 of the 14 of 0.2 eV or more. It missed 4 distances between lines of unlike elements by 0.34 eV on average, or 0.16% (HSE06 by 0.26 eV and PBEsol by 0.53 eV), and by 0.5 at most. That met our own marks. The scale of In is set in a metallic crystal, and carries over to other materials less well. On such scales r²SCAN's binding energies of gases were off from measurements by -0.1 to +0.1 eV for Sn, -1.2 to -0.3 eV for Ti, -1.1 to -0.3 eV for Cr, +0.3 to +0.4 eV for Fe and +0.2 to +0.9 eV for Co (at most 0.3%), and no other element was tested. A distance between such a line and another element's has that error too, and shifts between like compounds should be surer. On the molecules by which we chose the PAW files, r²SCAN's shifts differed on average from those of all-electron PySCF, whose whole core relaxes, by 0.03 eV for O (2%; 8 molecules; 0.05 eV in the final-state part alone), 0.05 eV for C (1%; 10 molecules; 0.03 eV in the final-state part alone) and 0.04 eV for In (2%; 3 molecules; 0.08 eV in the final-state part alone). In tests on a few insulators and semiconductors, a line moved by 0.03 eV on average and 0.16 at most with the holes twice as far apart, at the same coverage (21 holes, in PBEsol); by 0.03 eV on average and 0.10 at most with a thicker slab (9 holes, in PBEsol); by 0.01 eV on average and 0.08 at most with a finer k-mesh (15 holes, in PBEsol); by 0.03 eV on average and 0.13 at most with a cutoff of 600 eV and exact projectors (9 holes, in r²SCAN). Between our thin slabs of one compound, the distance of the substrate's own lines from each other varies by up to about 0.4 eV (0.7 in SrTiO₃). No shift of a surface species from a free molecule was checked against measurements, and such a one also has the error of the face's vacuum level. The lines are for this coverage, and include the field of the species in the other cells. In three PBEsol tests outside metals, a quarter of the coverage moved a line by 0.14 to 0.37 eV, or 14 to 27% of the species' change to the vacuum level. A line also depends on its structure: bonds 0.02 Å shorter moved one molecule's Hf 4f by 0.22 eV.", "substrate": {"about": "Its own lines are of a hole on one atom near the clean slab's middle, which is only 4 Å under its outermost atoms, moved by their initial-state shifts to the mean of that element's atoms there.", "binding_energy_eV": {"In 3d5/2": {"r²SCAN": 449.37, "HSE06": 449.38, "PBEsol": 449.3}, "O 1s": {"r²SCAN": 534.94, "HSE06": 534.9, "PBEsol": 535.11}}, "standard_deviation_of_those_atoms'_levels_in_r²SCAN_eV": {"In": 0.1, "O": 0.14}, "electronic_permittivity_in_the_slab's_middle_in_r²SCAN": 4.5, "change_of_the_vacuum_level_from_the_clean_face's_in_r²SCAN_eV": -0.24}, "lines": [{"line": "O 1s", "atom": "O1", "which_is": "O in CHO2, bonded to C, and to In of the surface", "atoms_like_it_with_itself": 2, "bond_lengths_ang": {"C": [1.26], "surface In": [2.24]}, "height_over_the_clean_face's_outermost_heavy_atom_ang": 0.9, "binding_energy_eV": {"r²SCAN": 537.31, "HSE06": 537.24, "PBEsol": 537.31}, "shifts": [{"from": "the substrate's own line", "eV": {"r²SCAN": 2.37, "HSE06": 2.34, "PBEsol": 2.2}, "initial-state_part_in_r²SCAN_eV": 0.82, "final-state_part_in_r²SCAN_eV": 1.55}, {"from": "free HCOOH's O bonded to C", "eV": {"r²SCAN": -1.57, "HSE06": -1.63, "PBEsol": -1.65}, "initial-state_part_in_r²SCAN_eV": 0.51, "final-state_part_in_r²SCAN_eV": -2.08}], "in_r²SCAN": {"bader_charge_without_and_with_the_hole_e": [-1.27, -0.73], "species'_gain_of_bader_electrons_with_the_hole": 0.2, "range_of_the_like_atoms'_initial-state_shifts_from_this_one_eV": [0.0, 0.05], "correction_for_the_hole's_images_already_included_eV": 1.87}}, {"line": "C 1s", "atom": "C2", "which_is": "C in CHO2, bonded to H and 2 O", "atoms_like_it_with_itself": 1, "bond_lengths_ang": {"H": [1.1], "O": [1.25, 1.26]}, "height_over_the_clean_face's_outermost_heavy_atom_ang": 1.4, "doubt": "Its energy was slow to settle, probably as electrons drifted into a level that the hole pulls down. So every functional's value may include some or all of that transfer, and a measured line may be split, or lie higher. ", "binding_energy_eV": {"r²SCAN": 293.91, "HSE06": 294.19, "PBEsol": 293.69}, "shifts": [{"from": "free HCOOH's C bonded to H and 2 O", "eV": {"r²SCAN": -1.82, "HSE06": -1.73, "PBEsol": -1.9}, "initial-state_part_in_r²SCAN_eV": 0.27, "final-state_part_in_r²SCAN_eV": -2.09}], "in_r²SCAN": {"bader_charge_without_and_with_the_hole_e": [1.67, 0.49], "species'_gain_of_bader_electrons_with_the_hole": 0.31, "correction_for_the_hole's_images_already_included_eV": 1.87}}, {"line": "In 3d5/2", "atom": "In3", "which_is": "surface In bonded to 5 O, and to O of the species", "atoms_like_it_with_itself": 2, "bond_lengths_ang": {"O": [2.13, 2.14, 2.14, 2.19, 2.31], "species O": [2.24]}, "height_over_the_clean_face's_outermost_heavy_atom_ang": -0.9, "binding_energy_eV": {"r²SCAN": 449.57, "HSE06": 449.58, "PBEsol": 449.5}, "shifts": [{"from": "the substrate's own line", "eV": {"r²SCAN": 0.2, "HSE06": 0.2, "PBEsol": 0.21}, "initial-state_part_in_r²SCAN_eV": -0.02, "final-state_part_in_r²SCAN_eV": 0.22}], "in_r²SCAN": {"bader_charge_without_and_with_the_hole_e": [1.97, 2.41], "correction_for_the_hole's_images_already_included_eV": 1.67}}, {"line": "O 1s", "atom": "O4", "which_is": "surface O bonded to H and 3 In", "atoms_like_it_with_itself": 1, "bond_lengths_ang": {"H": [0.96], "In": [2.26, 2.31, 2.33]}, "height_over_the_clean_face's_outermost_heavy_atom_ang": 0.1, "binding_energy_eV": {"r²SCAN": 537.05, "HSE06": 536.99, "PBEsol": 537.07}, "shifts": [{"from": "the substrate's own line", "eV": {"r²SCAN": 2.11, "HSE06": 2.08, "PBEsol": 1.96}, "initial-state_part_in_r²SCAN_eV": 0.91, "final-state_part_in_r²SCAN_eV": 1.2}], "in_r²SCAN": {"bader_charge_without_and_with_the_hole_e": [-1.32, -0.85], "correction_for_the_hole's_images_already_included_eV": 1.74}}], "agreement_of_the_functionals": {"shifts_whose_sign_they_agree_on": 5, "shifts_whose_sign_they_disagree_on": 0, "their_mean_span": "0.12 eV, or 7% of the shifts' mean size"}, "clean_face's_top_atoms'_binding_energies_in_r²SCAN_eV": ["O bonded to 3 In, 0.0 Å deep: 534.11", "In bonded to 6 O, 0.8 Å deep: 448.85", "In bonded to 6 O, 1.1 Å deep: 449.18", "In bonded to 5 O, 0.9 Å deep: 449.55", "O bonded to 4 In, 1.8 Å deep: 534.76", "O bonded to 3 In, 0.4 Å deep: 534.51", "O bonded to 3 In, 0.5 Å deep: 534.94"], "structure": {"about": "In Å, with z along the outward normal. The atoms with lines are numbered, and the rest of the species and the slab's nearest atoms follow.", "cell_ang": [[14.324, 0.0, 0.0], [-7.162, 12.405, 0.0], [0.0, 0.0, 21.0]], "atoms": ["O1 0.00 0.00 0.00", "C2 -0.67 0.92 0.54", "In3 -0.04 -1.39 -1.75", "O4 -1.93 -2.30 -0.77", "O -1.54 1.66 0.03", "H -0.45 1.11 1.61", "H -2.02 -2.29 0.19", "O -1.62 -0.32 -2.70", "O 1.38 -0.03 -2.59", "O 1.77 -2.41 -1.24", "O -0.32 -3.25 -2.87", "In -2.19 1.75 -2.07", "In -1.90 -4.32 -1.78", "In -3.54 -1.26 -2.10", "O -3.48 -3.27 -2.95", "O -0.30 2.70 -2.41", "O -3.92 0.68 -1.45", "In 3.28 -1.04 -1.76", "In 1.42 -4.39 -1.96", "In 1.80 1.98 -2.02", "O -3.65 -5.20 -0.92", "O -5.34 -2.04 -1.24", "O -0.22 -5.30 -0.90", "O -3.80 3.31 -2.23"]}, "run_times": ["the ground state of a slab in VASP, in PBEsol and then r²SCAN and then HSE06, with its answer to a field (125 atoms): 3,054 s on 16 vCPUs (Intel Xeon).", "a core hole of a slab in VASP, in PBEsol and then r²SCAN and then HSE06, 4 runs (125 atoms): 2,136 to 2,625 s each on 16 vCPUs (AMD EPYC, Intel Xeon)."]}